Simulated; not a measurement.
{"formula": "Ca3Zn2In2", "space_group": "Cmmm", "property": "plasma frequency and Fermi velocity", "method": {"name": "r²SCAN", "program": "The DFT code and BoltzTraP2 26.3.1", "known_error": "In our tests on 28 metals, its plasma frequencies missed the measured ones by 13% in the median and were mostly too high, most of all in the magnets Fe and FeSn, at 1.7 and 2.6 times the measured."}, "notes": ["BoltzTraP2 interpolated the bands from 1440 irreducible k-points. The sums over the Fermi surface are at 300 K, without spin–orbit coupling. The plasma frequency is Drude's, unscreened. All electrons are taken to have one mean free path λ, which isn't calculated. Correlations that make electrons heavier are left out."], "structure": {"cell": {"a": 4.248, "b": 22.45, "c": 3.735}, "sites": [["Ca", "2a", 0, 0, 0], ["Ca", "4i", 0, 0.1643, 0], ["Zn", "4j", 0, 0.2794, 0.5], ["In", "4j", 0, 0.4141, 0.5]], "relaxed_in": "r²SCAN", "starting_structure": "a calculated one from the Alexandria database"}, "values": {"plasma_frequency_eV": 5.35, "rms_fermi_velocity_1e5_m_per_s": 7.65, "resistivity_times_mean_free_path_1e-16_ohm_m2": 13.7, "lowest_plasma_frequency_eV": 4.03, "highest_plasma_frequency_eV": 6.13, "resistivity_times_mean_free_path_along_best_axis_1e-16_ohm_m2": 10.2, "resistivity_times_mean_free_path_along_worst_axis_1e-16_ohm_m2": 22.8}, "ground_state": {"method": "r²SCAN", "program": "dft", "energy_above_hull_meV_per_atom": 37, "magnetic_order": "none"}, "notes_on_the_results": {"notes": ["The plasma frequency is 6.13 eV along a, 5.66 along c and 4.03 along b, with a root mean square of 5.35. On their own k-mesh, these sums have 0.48 states per eV and atom at the Fermi level.", "The resistivity times λ is 10.2 × 10⁻¹⁶ Ω m² along a, 13.1 along c and 22.8 along b, with a harmonic mean of 13.7."]}, "run_times": {"this_property": ["r²SCAN single point with band energies (7 atoms, 297 k-points, bands at 96 k-points): 17 s on 4 vCPUs (AMD EPYC).", "r²SCAN single point with band energies, 6 runs (7 atoms, 297 k-points): from 10 s (bands at 215 k-points) to 23 s (bands at 1,440 k-points) on 16 vCPUs (AMD EPYC), summing to 80 s.", "BoltzTraP2, band interpolation and Boltzmann transport, 4 runs (7 atoms, 8 bands): from 14 s (96 irreducible k-points) to 27 s (1,440 irreducible k-points) on 4 vCPUs (AMD EPYC), summing to 79 s.", "Together these used 28 vCPU-minutes."]}}